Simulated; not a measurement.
{"formula": "Li4P2S6", "space_group": "P-3m1", "property": "effective masses", "method": {"name": "r²SCAN without spin–orbit coupling or phonons, as the bare bands' conductivity masses, averaged over each edge's carriers at 300 K", "program": "The DFT code and BoltzTraP2 26.3.1", "known_error": "In our tests against HSE06 with spin–orbit coupling, r²SCAN's mean masses were 8% off for the electrons of 12 semiconductors and 13% off for the holes of nine, which were mostly too light."}, "notes": ["A carrier's mass is the harmonic mean over directions.", "The distance to the next band is the least at one k-point, among the states within 0.1 eV of the edge.", "Coordinates of k are in the reciprocal axes of the conventional cell.", "The remaining notes are on the crystal's structure and ground state.", "The gap in r²SCAN is typically 20 to 30% too narrow, by our tests."], "caution": "The crystal's structure or ground state is in some doubt; see the notes after the results.", "structure": {"cell": {"a": 10.54, "c": 6.609}, "sites": [["Li", "6g", 0.3332, 0, 0], ["Li", "6h", 0.3334, 0, 0.5], ["P", "2c", 0, 0, 0.1697], ["P", "2d", "1/3", "2/3", 0.3238], ["P", "2d", "1/3", "2/3", 0.6652], ["S", "6i", 0.1082, 0.8918, 0.2412], ["S", "6i", 0.2253, 0.7747, 0.739], ["S", "6i", 0.4416, 0.5584, 0.2532]], "relaxed_in": "r²SCAN", "starting_structure": "a measured one from the Crystallography Open Database"}, "values": {"electron_mass_mₑ": 0.73, "electron_masses_by_direction_mₑ": {"in the ab plane": 0.52, "along c": 3.5}, "electron_density_of_states_mass_mₑ": 1.5, "effective_density_of_conduction_states_at_300_K_per_cm3": 4.7e+19, "conduction_bottom_at": "near k = (0, 0, 0.29)", "distance_to_the_next_conduction_band_eV": 0.01, "hole_mass_mₑ": 0.81, "hole_masses_by_direction_mₑ": {"in the ab plane": 0.62, "along c": 2.0}, "hole_density_of_states_mass_mₑ": 1.3, "effective_density_of_valence_states_at_300_K_per_cm3": 3.7e+19, "valence_top_at": "Γ", "distance_to_the_next_valence_band_eV": 0.01}, "ground_state": {"method": "r²SCAN", "program": "dft", "energy_above_hull_meV_per_atom": 0, "magnetic_order": "none"}, "notes_on_the_results": {"notes": ["The remaining notes are on the crystal's structure and ground state.", "The crystal's relaxation began in space group P321 with 36 atoms in the primitive cell, and ended within 0.03 Å of the higher symmetry of space group P-3m1.", "Learned potentials relaxed some other structures of this formula and put them higher, and DFT didn't calculate them, so one may still be lower."]}, "run_times": {"this_property": ["r²SCAN single point with band energies, 5 runs (36 atoms, 18 k-points): from 11 s (bands at 19 k-points) to 46 s (bands at 320 k-points) on 16 vCPUs (AMD EPYC), summing to 2.5 min.", "r²SCAN single point with band energies (36 atoms, 18 k-points, bands at 1 k-point): 12 s on 4 vCPUs (AMD EPYC).", "BoltzTraP2, band interpolation and Boltzmann transport (36 atoms, 10 bands, 243 irreducible k-points): 5 s on 4 vCPUs (AMD EPYC).", "Together these used 41 vCPU-minutes."]}}